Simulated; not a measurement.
{"formula": "Cs2GaTiI6", "space_group": "Immm", "property": "refractive index and optical absorption", "method": {"name": "r²SCAN+U+rVV10 by independent particles, moved to HSE06's gap, without excitons, local fields, phonons or spin–orbit coupling", "program": "dft", "known_error": "We have no test on magnets, and in our tests on 54 other crystals with direct gaps over 1.2 eV, it missed the refractive index measured below the gap by 3% on average."}, "notes": ["In a magnet one shift for all transitions is crude, and those within an ion's own shell, which colour many such crystals, are missing. If p, d or f levels of I form a band edge, spin–orbit coupling mixes them, which can brighten a weak or forbidden transition, though not one that parity forbids, and can shrink the spread between polarisations.", "Spin–orbit coupling, which is left out, narrows the band gap by an estimated 0.07 eV, and may move the onsets by as much.", "HSE06 can hold up moments and open a false gap in a compound that is really a metal, as many with one d electron or a mixed valence are.", "The onsets share the error of HSE06's gap. In our tests on 44 magnetic insulators of 3d metals, HSE06 missed the measured gap, mostly an edge of absorption, by 0.7 eV on average, and was usually too wide.", "The remaining notes are on the crystal's structure and ground state.", "In our tests on five chlorides and bromides, the gap in r²SCAN with a U was up to 1.5 eV too narrow.", "r²SCAN+U+rVV10 can choose the wrong magnetic order, or give one to a crystal that really has none.", "A U can give moments to a compound with one d electron that really has none, as it does the metal SrVO₃, and VO₂, whose ions really pair.", "With a U, an order of the d orbitals can distort a crystal far more than it really does."], "caution": "Some of these results are doubtful; see the notes after them.", "structure": {"cell": {"a": 8.332, "b": 8.372, "c": 11.867}, "sites": [["Cs", "4i", 0, 0, 0.2501], ["Ga", "2b", 0, 0.5, 0.5], ["Ti", "2d", 0.5, 0, 0.5], ["I", "4j", 0.5, 0, 0.2604], ["I", "8n", 0.2384, 0.2606, 0]], "relaxed_in": "r²SCAN+U+rVV10 (U = 1.4 eV on Ti)", "starting_structure": "a calculated one from the Open Quantum Materials Database"}, "values": {"refractive_index_at_long_wavelengths": 2.26, "electronic_permittivity": 5.11, "refractive_index_at_589_nm": 2.67, "refractive_index_at_589_nm_by_polarisation": {"along a": 2.67, "along b": 2.63, "along c": 2.72}, "abbe_number": null, "onset_of_direct_absorption_at_1_per_μm_eV": 2.09, "onset_above_band_gap_eV": 0.1, "onset_of_direct_absorption_at_10_per_μm_eV": 2.68, "direct_absorption_at_589_nm_per_μm": 1.2, "efficiency_of_an_ideal_solar_cell_0.5_μm_thick_by_direct_absorption_percent": 20.0}, "ground_state": {"method": "r²SCAN+U+rVV10", "program": "dft", "energy_above_hull_meV_per_atom": 67, "magnetic_order": "antiferromagnetic"}, "notes_on_the_results": {"notes": ["Every transition is moved up by 0.60 eV, which makes the least direct gap 2.02 eV, as in HSE06. The band gap in HSE06 is 1.99 eV, and without phonons nothing is absorbed between the two.", "The transition across r²SCAN+U+rVV10's least direct gap is weak: its Kane energy 2|p|²/m is 0.37 eV, as a mean over polarisations (0.00 along a, 0.42 along b and 0.69 along c). The first transition at that point whose mean Kane energy is 1 eV or more lies 0.55 eV higher.", "Some polarisation reaches 1 per μm at 2.04 eV, and at 2.19 eV all of them do, a spread of 0.15 eV. By axis, it is first reached at 2.19 eV along a, 2.08 eV along b and 2.05 eV along c.", "Up to 9 eV, the mean ε₂, smoothed by 0.1 eV, has 5 peaks, of which the lowest in energy and the most prominent are 4.9 at 2.9 eV, 5.7 at 3.6 eV, 3.3 at 5.1 eV and 6.0 at 7.3 eV.", "Light of 589 nm lies above the direct gap, so the index there is the real part of a complex one, which we haven't tested and which can change fast with the wavelength. The mean index rises by 0.2630 from 656 to 486 nm, for an Abbe number of 6.4, which doesn't count, since the crystal absorbs at or near those wavelengths.", "Sunlight (AM1.5G) offers 14.9 mA/cm² above the band gap of 1.99 eV, of which a film 500 nm thick on a mirror, with no reflection at its front, absorbs 12.9. With only the radiative loss of a perfect absorber with that gap, a film's efficiency would be 20.0%.", "The order of its spins splits polarisations that the given structure makes alike, so the spread of the onsets is unsure, and the birefringence may owe something to that order.", "The remaining notes are on the crystal's structure and ground state.", "The crystal's structure is within 0.1 Å of space group Fm-3m.", "The crystal's relaxation began in space group Fm-3m with 10 atoms in the primitive cell, and didn't keep that symmetry."]}, "run_times": {"this_property": ["HSE06 single point with band energies (20 atoms, 15 k-points, bands at 5 k-points, spin-polarised): 2.0 min on 32 vCPUs (Intel Xeon).", "r²SCAN+U+rVV10 single point with independent-particle optics (20 atoms, 64 k-points, 292 bands, k·p interpolation between the k-points, spin-polarised): 3.9 min on 16 vCPUs (Intel Xeon).", "r²SCAN+U+rVV10 single point with independent-particle optics (20 atoms, 64 k-points, 1 k-point for the optics, 46 empty bands, spin-polarised): 2.1 min on 16 vCPUs (Intel Xeon).", "Together these used 2.7 vCPU-hours."]}}